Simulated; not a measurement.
{"formula": "CsYHgSe3", "space_group": "Cmcm", "property": "electronic permittivity and Born charges", "method": {"name": "HSE06 perturbation theory, with the ions held, on the structure from r²SCAN+rVV10", "program": "dft", "known_error": "In our tests of HSE06 on 19 crystals without moments, the electronic permittivity was typically 2% from the measured one, and at worst 35% too low."}, "notes": ["Those differ slightly, which adds to the error of any difference between the runs, and can by itself fail a check.", "The indices and the reflectance, at normal incidence, hold well below the gap and above the vibrations, and the polarisability is by Clausius and Mossotti's relation. A single permittivity is a mean over directions, and the single index and the reflectance follow from the mean electronic permittivity. The principal indices are listed lowest first, and the birefringence is their spread.", "Tensors have x along a and y in the plane of a and b, and a Born tensor is that of the atom at its site's listed position, with a row for each direction of the field. An element's sites are numbered in the structure's order.", "The structure's stability wasn't tested in HSE06.", "The values leave out spin–orbit coupling.", "The remaining notes are on the crystal's structure and ground state.", "The gap in r²SCAN+rVV10 is typically 20 to 30% too narrow, by our tests."], "caution": "Some of these results are doubtful; see the notes after them.", "structure": {"cell": {"a": 4.237, "b": 15.836, "c": 11.044}, "sites": [["Cs", "4c", 0, 0.2563, 0.25], ["Y", "4a", 0, 0, 0], ["Hg", "4c", 0, 0.549, 0.25], ["Se", "4c", 0, 0.9401, 0.25], ["Se", "8f", 0, 0.3777, 0.5401]], "relaxed_in": "r²SCAN+rVV10", "starting_structure": "a measured one from the Crystallography Open Database"}, "values": {"electronic_permittivity": 5.42, "refractive_index": 2.33, "principal_refractive_indices": [2.08, 2.404, 2.483], "birefringence": 0.402, "reflectance_below_the_gap": 0.159, "electronic_polarisability_Å3_per_formula_unit": 26.4, "electronic_permittivity_tensor": [[5.78, 0, 0], [0, 4.33, 0], [0, 0, 6.16]], "born_charges_e": [{"site": "Cs", "mean": 1.46, "tensor": [[1.12, 0, 0], [0, 1.94, 0], [0, 0, 1.33]]}, {"site": "Y", "mean": 3.46, "tensor": [[4.28, 0, 0], [0, 1.67, 0.39], [0, 0.65, 4.43]]}, {"site": "Hg", "mean": 1.71, "tensor": [[2.11, 0, 0], [0, 0.99, 0], [0, 0, 2.04]]}, {"site": "Se1", "mean": -2.4, "tensor": [[-2.58, 0, 0], [0, -1.37, 0], [0, 0, -3.26]]}, {"site": "Se2", "mean": -2.12, "tensor": [[-2.47, 0, 0], [0, -1.62, -0.01], [0, 0.16, -2.27]]}]}, "ground_state": {"method": "r²SCAN+rVV10", "program": "dft", "energy_above_hull_meV_per_atom": 0, "magnetic_order": "none"}, "notes_on_the_results": {"notes": ["The field's k-mesh was a little too coarse. So HSE06's response is corrected by two thirds of the change that r²SCAN shows from that mesh to a converged one, since HSE06's electronic permittivity changed by about that share in our tests. Uncorrected, the mean electronic permittivity is 5.34."]}, "run_times": {"this_property": ["HSE06 single point (12 atoms, 20 k-points): 18 s on 16 vCPUs (AMD EPYC).", "HSE06 DFPT permittivity and Born charges with their ground state (12 atoms, 20 k-points): 15 min on 32 vCPUs (AMD EPYC).", "r²SCAN DFPT permittivity and Born charges with their ground state (12 atoms, 20 k-points): 75 s on 16 vCPUs (AMD EPYC).", "r²SCAN DFPT permittivity and Born charges with their ground state (12 atoms, 40 k-points, further k-points of its own for the field's response): 2.2 min on 16 vCPUs (Intel Xeon).", "Together these used 9.0 vCPU-hours."]}}